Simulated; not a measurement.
{"subject": "A step of wet etching: the Si–Ge bond of Si(GeH₃)(SiH₃)(OH)–GeH₃, attacked in water by OH⁻, with 3 further water molecules", "context": "The cluster is a free molecule that stands for one site of SiGe, with no lattice to hold it. The etchant is met in TMAH, KOH and ammonia baths. Clusters and etchants are crossed systematically, so this needn't be a workable etch, and one step's rate isn't a film's etch rate.", "cluster_smiles": "O[Si:1]([SiH3])([GeH3])[GeH3:2]", "etchant_smiles": "[OH-:3]", "numbered_atoms": "1 is the centre, 2 leaves it, and 3 or an atom like it attacks. Protons on N, O, S and halogens are free to move, so the names are of the starting forms.", "total_charge": -1, "method": {"search": "A learned potential (OrbMol-v2), with a correction for the solvent that we fitted to DFT, searched at random for the complexes, intermediates and saddles, with protons passing directly or by way of the other molecules. It kept only paths on which the named etchant breaks the named bond, though a water may bind the centre too, and which leave the cluster's other bonds whole. So an attack by another of the molecules, on another bond or on a capping group may be faster. Most of that search ran on a quicker network that we taught to copy the potential, which then refined the lowest. All structures are closed shells, so no path by way of radicals, or of the solid's own electrons and holes, was searched.", "structures_and_vibrations": "B3LYP-D4 in PySCF, in a C-PCM continuum of water with SMD's radii (but at least 2 Å for metals), then converged the lowest candidates, followed each saddle downhill to both its ends by relaxations in short steps, and gave the vibrations, by differences of its forces. Its basis is def2-SVP on H to F, and def2-TZVP on heavier atoms without the main groups' f functions, with diffuse functions on N, chalcogens and halogens. Every structure, vibration and energy here is from DFT or beyond. ", "energies": "Final energies are single points by PySCF, in the def2-TZVPD basis with density fitting, in SMD's continuum of water at 25 °C, with SMD18's radii for Br and I and at least 2 Å for each metal. Elements past Kr have def2's scalar-relativistic core potentials, and there is no other relativity, no spin–orbit coupling and no counterpoise correction. The second continuum is C-PCM, with 1.2 times the van der Waals radii (1.32 Å for H, and at least 2.4 Å for metals) and no surface tensions. The values in a vacuum are on the same structures. There most ions with two or more negative charges don't bind their last electrons, which only the basis holds in. CCSD(T) is a composite estimate of its basis limit in a vacuum, with ωB97M-V's solvation energy added: Hartree–Fock in quadruple zeta, MP2's correlation extrapolated from triple and quadruple zeta (both by PySCF), and Psi4's DLPNO-CCSD(T) less its local MP2 in triple zeta, with its normal cut-offs, but for a tight one on pairs and looser ones on triples. The bases are jun-cc-pV(n+d)Z for H, B to F and Al to Cl, cc-pwCVnZ for the d block, and aug-cc-pwCVnZ less its highest diffuse shell for the heavier p block, with core potentials from Cu on. The d block's outer cores and the heavier p block's d shells are correlated, and other cores are frozen. On 14 small reactions of ours, the local approximation was 0.014 eV (0.6% of their mean size) from canonical CCSD(T) on average, and at most 0.04 eV (3%), and bound every complex a little too weakly.", "charges_and_bond_orders": "Charges, Wiberg's bond orders (both in intrinsic atomic orbitals) and frontier levels are ωB97M-V's in SMD. Atoms are numbered by their lines in that point's own structure, and angles are in degrees.", "free_energies": "A free energy adds to each method's energy the zero-point and thermal terms of a rigid rotor and harmonic oscillator, with Grimme's free-rotor entropy for soft modes, at 1 mol/L. Each state is the lowest arrangement that was found for it, with no symmetry number or entropy of conformers, so values are for one bond. Changes of conformer and of hydrogen bonds, the moves of protons away from an intermediate's centre or within the reactants' and products' complexes, and a metal's uptake of water are all taken to be fast.", "barriers_and_rates": "The barrier is the largest rise in free energy along the path, from the separate reactants, their complex, or any intermediate that is reached before that rise's top. B3LYP-D4, with estimated thermal terms, judges which minima off the path are so reached. But where such a minimum seemed deep enough to raise the barrier, and its way in lay within about 30 kJ/mol of that top, ωB97M-V at 25 °C settles it for all methods. Every method's barrier is along the path that is lowest by ωB97M-V, which needn't be its own lowest. Rates are Eyring's, with no tunnelling or recrossing. The continuum is that of pure water at 25 °C at every temperature, which is a rough stand-in for a hot or concentrated bath, and its own entropy is counted in the energy. Bringing molecules together costs a gas's entropy here, so a barrier from the separate reactants probably grows too fast with temperature, by roughly 15 kJ/mol in 100 K, and these rates give no reliable activation energy."}, "known_errors": "These calculations missed their check against measurements, in every method. On 31 measured rates of molecules in water, ωB97M-V's barriers are 13 kJ/mol (17%) off on average, which is over a hundredfold in rate. It orders 49 of 53 clearly different pairs of molecules' rates rightly, but its differences are about as far off as the measured ones are large. Against 19 etch rates of Si, Ge and their compounds, each taken as one site's barrier, it's 27 kJ/mol (30%) off, and orders only 16 of 21 clear pairs rightly, so it doesn't predict selectivities. Its 22 activation energies are 30 kJ/mol (51%) too low on average. No molecule tested an oxidation, fluoride's attack on Si, or any bond of Si or Ge but Si–O, and nothing tested HfO₂, ZrO₂, a low-k film or any III–V compound but AlN. For bonds of Ge, ωB97M-V rightly makes SiGe slower than Si in TMAH, but with a barrier 40 kJ/mol (46%) too high. That of Ge in H₂O₂ is 57 (83%) too high, which wrongly makes it slower than Si there, though it really etches far faster. Water's own path also runs in such a bath, so a barrier above water's doesn't mean that this etchant slows the step. In our own tests, three new searches in place of the one, with an earlier and less thorough way of following them up, moved 102 barriers by 4 kJ/mol (6%) on average, 13 of them by over 10, and by at most 26. Converging and vibrating the structures again in a triple-zeta basis on every atom moved 21 smaller cases' barriers by 1.2 kJ/mol (1.4%) on average, and by at most 4. The forces leave out the grid's response. Adding it, on a finer grid, moved 34 structures' free energies by 0.3 kJ/mol on average (0.4% of a typical barrier), and by at most 3.", "separate_reactants": {"about": "The zero of every level is the cluster alone at 1 mol/L, and the etchant together with its waters at 1 mol/L, each in the continuum.", "cluster": {"centre": "Si2", "centre's_charge": 0.59, "centre's_neighbours": [{"atoms": "Si2–Ge5", "group": "GeH₃, which leaves", "length_ang": 2.4, "bond_order": 0.94, "charge": 0.19}, {"atoms": "Si2–O1", "group": "OH", "length_ang": 1.681, "bond_order": 0.74, "charge": -0.9, "hydrogen_bonds_accepted": 0, "angle_from_the_leaving_atom": 111}, {"atoms": "Si2–Si3", "group": "SiH₃", "length_ang": 2.346, "bond_order": 0.97, "charge": 0.39, "angle_from_the_leaving_atom": 110}, {"atoms": "Si2–Ge4", "group": "GeH₃", "length_ang": 2.4, "bond_order": 0.94, "charge": 0.19, "angle_from_the_leaving_atom": 109}], "highest_filled_eV": -9.068, "lowest_empty_eV": 0.81}, "etchant_with_its_waters": {"molecules": "OH⁻ + 3 H₂O", "highest_filled_eV": -9.85}}, "mechanism": "associative: the centre takes a new group, and the bond breaks afterwards", "lowest_path_found": [{"point": "the reactants' complex", "molecules": "Ge₂Si₂H₉O⁻ + 4 H₂O", "free_energy_at_25_C_kJ_per_mol": {"ωB97M-V": -15.1, "PBE0-D3(BJ)": -17.4, "r²SCAN-D4": -20.4, "LC-ωPBE-D3(BJ)": -11.3, "ωB97M-V in C-PCM": -17.1}, "energy_without_thermal_terms_by_ωB97M-V_kJ_per_mol": -82.5, "centre": "Si2", "centre's_charge": 0.65, "centre's_neighbours": [{"atoms": "Si2–Ge5", "group": "GeH₃, which leaves", "length_ang": 2.408, "bond_order": 0.92, "charge": 0.15}, {"atoms": "Si2–O1", "group": "O", "length_ang": 1.621, "bond_order": 0.9, "charge": -1.01, "hydrogen_bonds_accepted": 3, "angle_from_the_leaving_atom": 112}, {"atoms": "Si2–Si3", "group": "SiH₃", "length_ang": 2.358, "bond_order": 0.94, "charge": 0.33, "angle_from_the_leaving_atom": 107}, {"atoms": "Si2–Ge4", "group": "GeH₃", "length_ang": 2.408, "bond_order": 0.92, "charge": 0.15, "angle_from_the_leaving_atom": 106}]}, {"point": "saddle 1", "what": "Between the two ends of its descents, Si2–O6 forms.", "unstable_mode_per_cm": "121i", "that_mode_mostly_changes": ["Si2–O6"], "free_energy_at_25_C_kJ_per_mol": {"ωB97M-V": 42.7, "PBE0-D3(BJ)": 48.1, "r²SCAN-D4": 40.5, "LC-ωPBE-D3(BJ)": 52.0, "ωB97M-V in C-PCM": 31.8}, "energy_without_thermal_terms_by_ωB97M-V_kJ_per_mol": -33.7, "centre": "Si2", "centre's_charge": 0.67, "centre's_neighbours": [{"atoms": "Si2–Ge5", "group": "GeH₃, which leaves", "length_ang": 2.392, "bond_order": 0.94, "charge": 0.2}, {"atoms": "Si2–O1", "group": "OH", "length_ang": 1.684, "bond_order": 0.73, "charge": -0.88, "hydrogen_bonds_accepted": 1, "angle_from_the_leaving_atom": 115}, {"atoms": "Si2–Si3", "group": "SiH₃", "length_ang": 2.34, "bond_order": 0.94, "charge": 0.36, "angle_from_the_leaving_atom": 114}, {"atoms": "Si2–Ge4", "group": "GeH₃", "length_ang": 2.435, "bond_order": 0.87, "charge": 0.11, "angle_from_the_leaving_atom": 103}, {"atoms": "Si2–O6", "group": "OH", "length_ang": 2.413, "bond_order": 0.16, "charge": -0.91, "hydrogen_bonds_accepted": 2, "angle_from_the_leaving_atom": 82}]}, {"point": "intermediate 1", "what": "an adduct", "molecules": "Ge₂Si₂H₁₁O₂⁻ + 3 H₂O", "free_energy_at_25_C_kJ_per_mol": {"ωB97M-V": 4.0, "PBE0-D3(BJ)": 10.9, "r²SCAN-D4": 3.2, "LC-ωPBE-D3(BJ)": 21.0, "ωB97M-V in C-PCM": -7.9}, "energy_without_thermal_terms_by_ωB97M-V_kJ_per_mol": -70.6, "centre": "Si2", "centre's_charge": 0.89, "centre's_neighbours": [{"atoms": "Si2–Ge5", "group": "GeH₃, which leaves", "length_ang": 2.627, "bond_order": 0.63, "charge": -0.06}, {"atoms": "Si2–O1", "group": "OH", "length_ang": 1.688, "bond_order": 0.7, "charge": -0.92, "hydrogen_bonds_accepted": 0, "angle_from_the_leaving_atom": 83}, {"atoms": "Si2–Si3", "group": "SiH₃", "length_ang": 2.351, "bond_order": 0.92, "charge": 0.29, "angle_from_the_leaving_atom": 87}, {"atoms": "Si2–Ge4", "group": "GeH₃", "length_ang": 2.409, "bond_order": 0.89, "charge": 0.12, "angle_from_the_leaving_atom": 88}, {"atoms": "Si2–O6", "group": "OH", "length_ang": 1.82, "bond_order": 0.47, "charge": -0.86, "hydrogen_bonds_accepted": 2, "angle_from_the_leaving_atom": 174}]}, {"point": "held point 1", "what": "No lower saddle was found for this part, in which Si2–Ge5 breaks. In its place this is the structure relaxed with Si2–Ge5 held apart, from which DFT falls to the bonded side when it's let go.", "force_left_on_that_bond_eV_per_ang": 0.08, "free_energy_at_25_C_kJ_per_mol": {"ωB97M-V": 4.1, "PBE0-D3(BJ)": 21.3, "r²SCAN-D4": 17.1, "LC-ωPBE-D3(BJ)": 30.8, "ωB97M-V in C-PCM": -0.8}, "energy_without_thermal_terms_by_ωB97M-V_kJ_per_mol": -58.6, "centre": "Si2", "centre's_charge": 1.09, "centre's_neighbours": [{"atoms": "Si2–Ge5", "group": "GeH₃, which leaves", "length_ang": 3.907, "bond_order": 0.04, "charge": -0.43}, {"atoms": "Si2–O1", "group": "OH", "length_ang": 1.665, "bond_order": 0.75, "charge": -0.87, "hydrogen_bonds_accepted": 1, "angle_from_the_leaving_atom": 77}, {"atoms": "Si2–Si3", "group": "SiH₃", "length_ang": 2.362, "bond_order": 0.93, "charge": 0.32, "angle_from_the_leaving_atom": 67}, {"atoms": "Si2–Ge4", "group": "GeH₃", "length_ang": 2.396, "bond_order": 0.93, "charge": 0.17, "angle_from_the_leaving_atom": 76}, {"atoms": "Si2–O6", "group": "OH", "length_ang": 1.683, "bond_order": 0.69, "charge": -0.88, "hydrogen_bonds_accepted": 1, "angle_from_the_leaving_atom": 174}]}, {"point": "intermediate 2", "what": "an intermediate with the bond broken and a new group on the centre", "molecules": "GeSi₂H₈O₂ + GeH₃⁻ + 3 H₂O", "free_energy_at_25_C_kJ_per_mol": {"ωB97M-V": -19.9, "PBE0-D3(BJ)": -10.0, "r²SCAN-D4": -17.3, "LC-ωPBE-D3(BJ)": 5.7, "ωB97M-V in C-PCM": -29.6}, "energy_without_thermal_terms_by_ωB97M-V_kJ_per_mol": -91.9, "centre": "Si2", "centre's_charge": 1.08, "centre's_neighbours": [{"atoms": "Si2–Ge5", "group": "GeH₃, which leaves", "length_ang": 4.118, "bond_order": 0, "charge": -0.36}, {"atoms": "Si2–O1", "group": "OH", "length_ang": 1.653, "bond_order": 0.77, "charge": -0.93, "hydrogen_bonds_accepted": 0, "angle_from_the_leaving_atom": 96}, {"atoms": "Si2–Si3", "group": "SiH₃", "length_ang": 2.36, "bond_order": 0.92, "charge": 0.3, "angle_from_the_leaving_atom": 72}, {"atoms": "Si2–Ge4", "group": "GeH₃", "length_ang": 2.388, "bond_order": 0.94, "charge": 0.19, "angle_from_the_leaving_atom": 152}, {"atoms": "Si2–O6", "group": "OH", "length_ang": 1.667, "bond_order": 0.74, "charge": -0.89, "hydrogen_bonds_accepted": 1, "angle_from_the_leaving_atom": 49}]}, {"point": "saddle 2", "what": "Between the two ends of its descents, H20 moves from O6 to Ge5.", "unstable_mode_per_cm": "1411i", "that_mode_mostly_changes": ["O6–H20", "Ge5–H20"], "free_energy_at_25_C_kJ_per_mol": {"ωB97M-V": -3.4, "PBE0-D3(BJ)": -0.1, "r²SCAN-D4": -14.6, "LC-ωPBE-D3(BJ)": 13.7, "ωB97M-V in C-PCM": -14.2}, "energy_without_thermal_terms_by_ωB97M-V_kJ_per_mol": -62.6, "centre": "Si2", "centre's_charge": 1.11, "centre's_neighbours": [{"atoms": "Si2–Ge5", "group": "GeH₄, which leaves", "length_ang": 4.106, "bond_order": 0, "charge": -0.07}, {"atoms": "Si2–O1", "group": "OH", "length_ang": 1.666, "bond_order": 0.74, "charge": -0.94, "hydrogen_bonds_accepted": 0, "angle_from_the_leaving_atom": 116}, {"atoms": "Si2–Si3", "group": "SiH₃", "length_ang": 2.367, "bond_order": 0.9, "charge": 0.26, "angle_from_the_leaving_atom": 70}, {"atoms": "Si2–Ge4", "group": "GeH₃", "length_ang": 2.397, "bond_order": 0.91, "charge": 0.15, "angle_from_the_leaving_atom": 138}, {"atoms": "Si2–O6", "group": "O", "length_ang": 1.627, "bond_order": 0.85, "charge": -0.99, "hydrogen_bonds_accepted": 2, "angle_from_the_leaving_atom": 42}], "other_changing_bonds": [{"atoms": "Ge5–H20", "length_ang": 1.809, "bond_order": 0.59}, {"atoms": "O6–H20", "length_ang": 1.288, "bond_order": 0.34}]}, {"point": "the products' complex", "molecules": "GeSi₂H₇O₂⁻ + GeH₄ + 3 H₂O", "free_energy_at_25_C_kJ_per_mol": {"ωB97M-V": -81.3, "PBE0-D3(BJ)": -63.0, "r²SCAN-D4": -78.7, "LC-ωPBE-D3(BJ)": -68.8, "ωB97M-V in C-PCM": -82.2}, "energy_without_thermal_terms_by_ωB97M-V_kJ_per_mol": -142.4, "centre": "Si2", "centre's_charge": 1.13, "centre's_neighbours": [{"atoms": "Si2–Ge5", "group": "GeH₄, which leaves", "length_ang": 4.411, "bond_order": 0, "charge": 0.38}, {"atoms": "Si2–O1", "group": "O", "length_ang": 1.602, "bond_order": 0.95, "charge": -1.07, "hydrogen_bonds_accepted": 2}, {"atoms": "Si2–Si3", "group": "SiH₃", "length_ang": 2.362, "bond_order": 0.91, "charge": 0.29}, {"atoms": "Si2–Ge4", "group": "GeH₃", "length_ang": 2.416, "bond_order": 0.85, "charge": 0.09}, {"atoms": "Si2–O7", "group": "OH", "length_ang": 1.673, "bond_order": 0.72, "charge": -0.94, "hydrogen_bonds_accepted": 0}]}], "barrier": {"at_25_C_kJ_per_mol": {"ωB97M-V": 57.9, "PBE0-D3(BJ)": 65.5, "r²SCAN-D4": 60.9, "LC-ωPBE-D3(BJ)": 63.3, "ωB97M-V in C-PCM": 48.8}, "range_over_the_methods_kJ_per_mol": 16.7, "that_range_as_percent_of_ωB97M-V's_barrier": 29, "by_ωB97M-V_it_runs": "from the reactants' complex to saddle 1", "its_parts_by_ωB97M-V_kJ_per_mol": {"energy_in_a_vacuum": 23.7, "the_continuum": 25.1, "zero_point_energy": 0.2, "thermal_enthalpy": -5.3, "minus_T_times_entropy": 14.2}, "the_same_rise_by_the_structures'_B3LYP-D4_kJ_per_mol": 70.2}, "rates": [{"celsius": 25, "barrier_by_ωB97M-V_kJ_per_mol": 57.9, "log10_of_the_rate_per_second_with_1_mol_per_L_of_etchant": {"ωB97M-V": 2.7, "PBE0-D3(BJ)": 1.3, "r²SCAN-D4": 2.1, "LC-ωPBE-D3(BJ)": 1.7, "ωB97M-V in C-PCM": 4.2}, "log10_of_the_dilute_rate_constant_from_the_separate_reactants_by_ωB97M-V_L_per_mol_s": 5.3}, {"celsius": 80, "barrier_by_ωB97M-V_kJ_per_mol": 59.8, "log10_of_the_rate_per_second_with_1_mol_per_L_of_etchant": {"ωB97M-V": 4.0, "PBE0-D3(BJ)": 2.9, "r²SCAN-D4": 3.6, "LC-ωPBE-D3(BJ)": 3.2, "ωB97M-V in C-PCM": 5.4}}], "another_path": {"mechanism": "direct: no adduct of the new group was found to lie on the path", "points": ["the reactants' complex", {"point": "saddle 3", "what": "Between the two ends of its descents, Si2–O6 forms and Si2–Ge5 breaks.", "unstable_mode_per_cm": "60i", "that_mode_mostly_changes": ["Si2–O6"], "free_energy_at_25_C_kJ_per_mol": {"ωB97M-V": 42.8, "PBE0-D3(BJ)": 48.3, "r²SCAN-D4": 40.8, "LC-ωPBE-D3(BJ)": 51.4, "ωB97M-V in C-PCM": 36.3}, "energy_without_thermal_terms_by_ωB97M-V_kJ_per_mol": -25.6, "centre": "Si2", "centre's_charge": 0.67, "centre's_neighbours": [{"atoms": "Si2–Ge5", "group": "GeH₃, which leaves", "length_ang": 2.422, "bond_order": 0.89, "charge": 0.13}, {"atoms": "Si2–O1", "group": "OH", "length_ang": 1.668, "bond_order": 0.76, "charge": -0.92, "hydrogen_bonds_accepted": 0, "angle_from_the_leaving_atom": 99}, {"atoms": "Si2–Si3", "group": "SiH₃", "length_ang": 2.341, "bond_order": 0.94, "charge": 0.36, "angle_from_the_leaving_atom": 105}, {"atoms": "Si2–Ge4", "group": "GeH₃", "length_ang": 2.395, "bond_order": 0.93, "charge": 0.19, "angle_from_the_leaving_atom": 103}, {"atoms": "Si2–O6", "group": "OH", "length_ang": 2.604, "bond_order": 0.11, "charge": -0.91, "hydrogen_bonds_accepted": 2, "angle_from_the_leaving_atom": 177}]}, "intermediate 2", "saddle 2", "the products' complex"], "barrier_at_25_C_kJ_per_mol": {"ωB97M-V": 57.9, "PBE0-D3(BJ)": 65.7, "r²SCAN-D4": 61.2, "LC-ωPBE-D3(BJ)": 62.7, "ωB97M-V in C-PCM": 53.3}}, "net_reaction": {"about": "That bond's reaction with the neutral reagent, between separate molecules in the continuum with no explicit water, each at 1 mol/L but for water, which is pure. Against eight measured equilibria, ωB97M-V's net reactions are 28 kJ/mol (109%) too favourable for the four in which HF replaces a borate's OH, and 6 (47%) off on average for the rest.", "smiles": "O + O[Si]([SiH3])([GeH3])[GeH3] >> O[Si](O)([SiH3])[GeH3] + [GeH4]", "free_energy_at_25_C_kJ_per_mol": {"ωB97M-V": -85.2, "PBE0-D3(BJ)": -67.0, "r²SCAN-D4": -79.9, "LC-ωPBE-D3(BJ)": -75.6, "CCSD(T)": -79.4, "ωB97M-V in C-PCM": -89.2}, "energy_without_thermal_terms_by_ωB97M-V_kJ_per_mol": -67.2}, "starts_in_the_search": 9452, "series": ["Si(OH)–GeH₃, with SiH₃ or GeH₃ on the centre, in which what changes is the number of GeH₃ groups on the centre", "Si(GeH₃)(SiH₃)(OH)–GeH₃ with each etchant"], "structures_ang": {"the separate cluster": ["O -1.210 1.393 1.135", "Si -0.273 0.333 0.229", "Si 0.037 1.386 -1.844", "Ge -1.386 -1.772 -0.071", "Ge 1.848 -0.059 1.283", "H -1.451 1.127 2.036", "H 0.862 0.504 -2.712", "H 0.740 2.688 -1.684", "H -1.265 1.635 -2.519", "H -1.662 -2.449 1.289", "H -2.736 -1.600 -0.801", "H -0.504 -2.723 -0.908", "H 2.630 1.258 1.482", "H 1.662 -0.716 2.669", "H 2.707 -1.005 0.417"], "the reactants' complex": ["O -0.828 0.358 -0.123", "Si 0.740 0.164 -0.485", "Si 1.631 1.963 -1.721", "Ge 1.121 -1.832 -1.776", "Ge 2.085 -0.067 1.499", "O -1.378 1.124 2.354", "O -2.236 -1.510 2.842", "O -2.187 2.185 -1.480", "O -2.249 -1.868 0.047", "H -1.151 0.875 1.408", "H 1.480 3.259 -1.002", "H 0.970 2.113 -3.049", "H 3.086 1.754 -1.968", "H 0.421 -1.785 -3.156", "H 2.625 -2.082 -2.044", "H 0.577 -3.090 -1.051", "H 1.702 -1.331 2.309", "H 1.914 1.138 2.459", "H 3.595 -0.178 1.180", "H -0.528 1.355 2.759", "H -1.923 -0.578 2.809", "H -2.273 -1.759 1.891", "H -2.146 1.913 -2.407", "H -1.676 1.479 -0.986", "H -1.660 -2.575 -0.257", "H -1.709 -1.026 -0.054"], "saddle 1": ["O 0.686 -0.028 -1.320", "Si 0.046 -0.932 -0.052", "Si 0.678 -0.495 2.159", "Ge 1.234 -2.999 -0.546", "Ge -2.244 -1.572 -0.309", "O -0.967 1.204 0.436", "O 0.684 3.150 0.927", "O -1.179 1.936 -1.994", "O 2.669 1.854 -0.550", "H 0.105 0.694 -1.657", "H 1.602 0.666 2.250", "H -0.496 -0.230 3.034", "H 1.400 -1.655 2.767", "H 0.938 -3.595 -1.952", "H 0.876 -4.132 0.456", "H 2.785 -2.884 -0.479", "H -2.438 -3.094 -0.527", "H -2.863 -0.864 -1.538", "H -3.101 -1.183 0.919", "H -1.707 1.134 1.054", "H 0.005 2.406 0.773", "H 0.324 3.920 0.465", "H -1.912 1.475 -2.428", "H -1.268 1.711 -1.001", "H 2.038 2.391 -0.016", "H 2.105 1.121 -0.871"], "intermediate 1": ["O -0.672 -0.915 -0.914", "Si 0.261 -0.420 0.402", "Si -0.590 -0.389 2.594", "Ge 2.650 -0.163 0.229", "Ge 0.633 -3.001 0.719", "O -0.093 1.324 0.021", "O -1.979 0.911 -2.726", "O -2.684 2.065 -0.252", "O 0.538 2.165 -2.481", "H 0.338 1.928 0.644", "H -1.859 -1.173 2.671", "H -0.902 0.954 3.176", "H 0.372 -1.046 3.525", "H 3.183 1.298 0.258", "H 3.398 -0.918 1.358", "H 3.182 -0.770 -1.098", "H 1.534 -3.552 1.885", "H -0.664 -3.874 0.907", "H 1.286 -3.718 -0.521", "H -1.087 -0.224 -1.474", "H -2.403 1.360 -1.962", "H -1.133 1.396 -2.840", "H -3.226 1.471 0.288", "H -1.746 1.801 -0.058", "H 1.267 1.615 -2.806", "H 0.397 1.872 -1.542"], "held point 1": ["O 0.298 -1.466 -0.171", "Si 0.436 0.051 -0.844", "Si 2.569 0.466 -1.770", "Ge -0.297 1.594 0.836", "Ge 3.310 -0.024 1.801", "O -0.680 0.039 -2.105", "O -1.664 -2.131 1.762", "O -3.621 -0.238 1.118", "O -3.392 -0.216 -1.614", "H 0.586 -2.233 -0.690", "H 3.097 1.785 -1.343", "H 3.545 -0.602 -1.439", "H 2.439 0.501 -3.259", "H 0.658 2.801 0.917", "H -0.400 0.954 2.233", "H -1.700 2.140 0.467", "H 3.361 -1.627 1.693", "H 3.519 -0.022 3.399", "H 4.880 0.145 1.491", "H -3.289 0.620 1.424", "H -0.959 -1.932 1.113", "H -2.363 -1.468 1.563", "H -0.516 0.605 -2.876", "H -3.555 -0.191 0.132", "H -2.436 -0.103 -1.826", "H -3.829 0.552 -2.012"], "intermediate 2": ["O 0.674 -0.110 1.774", "Si 1.200 -0.866 0.401", "Si 0.017 -2.885 0.092", "Ge 3.550 -1.189 0.680", "Ge -2.128 -0.052 -1.883", "O 1.016 0.108 -0.940", "O 1.021 2.843 -0.471", "O -1.664 2.936 0.183", "O -1.896 0.667 1.721", "H -0.289 0.155 1.802", "H -1.422 -2.751 0.444", "H 0.598 -3.931 0.980", "H 0.120 -3.376 -1.309", "H 4.141 -1.977 -0.508", "H 4.294 0.162 0.768", "H 3.858 -1.984 1.968", "H -3.053 -0.533 -0.664", "H -2.799 1.406 -1.968", "H -3.050 -0.693 -3.019", "H 0.102 0.049 -1.369", "H 1.584 3.017 0.298", "H 1.109 1.874 -0.634", "H -0.702 2.951 -0.044", "H -2.094 2.585 -0.618", "H -2.353 0.074 1.098", "H -1.832 1.520 1.218"], "saddle 2": ["O 0.781 0.178 1.975", "Si 1.176 -0.650 0.585", "Si -0.274 -2.515 0.422", "Ge 3.432 -1.371 0.954", "Ge -1.390 -0.136 -2.579", "O 1.082 0.264 -0.758", "O 0.660 2.894 -0.517", "O -2.016 2.573 -0.012", "O -1.836 0.865 2.107", "H -0.174 0.439 2.064", "H -1.712 -2.125 0.460", "H -0.045 -3.439 1.570", "H -0.052 -3.301 -0.824", "H 3.967 -2.193 -0.243", "H 4.399 -0.176 1.142", "H 3.578 -2.266 2.208", "H -2.070 -1.551 -2.668", "H -2.645 0.744 -2.198", "H -1.263 0.222 -4.106", "H 0.062 0.073 -1.522", "H 1.132 3.218 0.264", "H 0.892 1.924 -0.577", "H -1.057 2.743 -0.199", "H -2.314 2.036 -0.766", "H -2.356 0.076 1.887", "H -1.957 1.475 1.332"], "the products' complex": ["O -0.555 0.605 0.861", "Si -0.913 -0.785 0.149", "Si -2.689 -0.589 -1.395", "Ge -1.457 -2.439 1.824", "Ge 1.882 1.989 -1.839", "O 2.614 -1.549 0.770", "O 0.329 -1.435 -0.765", "O 1.842 0.821 1.867", "O -1.558 2.824 -0.140", "H 1.180 -1.558 -0.275", "H -3.909 -0.033 -0.743", "H -2.352 0.309 -2.537", "H -3.073 -1.909 -1.975", "H -0.258 -2.712 2.773", "H -2.632 -2.014 2.744", "H -1.856 -3.821 1.243", "H 0.447 1.697 -2.308", "H 2.631 0.670 -1.596", "H 2.617 2.799 -2.924", "H 2.424 -0.690 1.233", "H 1.844 2.809 -0.538", "H 2.536 -2.227 1.458", "H 0.903 0.774 1.485", "H 2.270 1.541 1.379", "H -1.164 1.977 0.234", "H -1.103 2.945 -0.985"], "saddle 3": ["O -0.171 1.912 0.376", "Si 0.941 0.701 0.095", "Si 1.427 0.186 -2.136", "Ge 0.775 -1.232 1.499", "Ge 2.921 1.820 0.927", "O -1.122 -0.545 -0.890", "O -0.999 -2.982 -1.794", "O -2.997 -0.850 0.799", "O -2.944 1.836 0.453", "H -1.139 1.742 0.298", "H 2.750 0.748 -2.556", "H 1.517 -1.280 -2.365", "H 0.422 0.760 -3.071", "H 0.655 -2.554 0.710", "H -0.455 -1.140 2.434", "H 2.010 -1.383 2.425", "H 3.250 3.149 0.193", "H 4.185 0.933 0.764", "H 2.858 2.183 2.436", "H -1.517 0.043 -1.549", "H -1.030 -2.018 -1.463", "H -0.288 -3.388 -1.278", "H -2.214 -0.772 0.117", "H -2.572 -1.087 1.637", "H -3.088 0.883 0.689", "H -3.176 2.336 1.250"]}, "run_times": ["search by a learned potential (OrbMol-v2) plus a model of solvation (26 atoms): 501 s on 32 vCPUs (AMD EPYC).", "convergence of saddles, with the descents to their ends, by B3LYP-D4 in C-PCM water, in PySCF, 4 runs (26 atoms): 736 to 1,822 s each on 8 vCPUs (AMD EPYC, Intel Xeon).", "relaxation of the lowest candidates by B3LYP-D4 in C-PCM water, in PySCF, 6 runs (15 to 26 atoms): 71 to 609 s each on 8 vCPUs (AMD EPYC, Intel Xeon).", "vibrations by B3LYP-D4 in C-PCM water, in PySCF, 10 runs (13 to 26 atoms): 114 to 1,524 s each on 16 vCPUs (AMD EPYC, Intel Xeon).", "search by a learned potential (OrbMol-v2) plus a model of solvation, 3 runs (11 to 15 atoms): 90 to 298 s each on 16 vCPUs (AMD EPYC).", "relaxation of the lowest candidates by B3LYP-D4 in C-PCM water, in PySCF, 4 runs (3 to 13 atoms): 17 to 178 s each on 4 vCPUs (AMD EPYC, Intel Xeon).", "vibrations by B3LYP-D4 in C-PCM water, in PySCF, 3 runs (3 to 11 atoms): 7 to 101 s each on 4 vCPUs (AMD EPYC).", "search by a learned potential (OrbMol-v2) plus a model of solvation, 2 runs (3 to 5 atoms): 10 to 15 s each on 4 vCPUs (AMD EPYC).", "def2-TZVPD single points in PySCF, in four functionals in SMD water, and in ωB97M-V also in C-PCM and a vacuum, 13 runs (3 to 26 atoms): 18 to 1,063 s each on 4 vCPUs (AMD EPYC)."]}